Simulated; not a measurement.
{"formula": "Ti2Rh5Sn", "space_group": "Pbam", "property": "plasma frequency and Fermi velocity", "method": {"name": "r²SCAN", "program": "The DFT code and BoltzTraP2 26.3.1", "known_error": "In our tests on 28 metals, its plasma frequencies missed the measured ones by 13% in the median and were mostly too high, most of all in the magnets Fe and FeSn, at 1.7 and 2.6 times the measured."}, "notes": ["BoltzTraP2 interpolated the bands from 1045 irreducible k-points. The sums over the Fermi surface are at 300 K, without spin–orbit coupling. The plasma frequency is Drude's, unscreened. All electrons are taken to have one mean free path λ, which isn't calculated. Correlations that make electrons heavier are left out."], "structure": {"cell": {"a": 5.464, "b": 10.813, "c": 3.997}, "sites": [["Ti", "4g", 0.183, 0.1427, 0], ["Rh", "2b", 0, 0, 0.5], ["Rh", "4g", 0.2179, 0.3796, 0], ["Rh", "4h", 0.0507, 0.7489, 0.5], ["Sn", "2d", 0, 0.5, 0.5]], "relaxed_in": "r²SCAN", "starting_structure": "a calculated one from the Alexandria database"}, "values": {"plasma_frequency_eV": 2.76, "rms_fermi_velocity_1e5_m_per_s": 3.38, "resistivity_times_mean_free_path_1e-16_ohm_m2": 22.6, "lowest_plasma_frequency_eV": 1.92, "highest_plasma_frequency_eV": 3.38, "resistivity_times_mean_free_path_along_best_axis_1e-16_ohm_m2": 15.1, "resistivity_times_mean_free_path_along_worst_axis_1e-16_ohm_m2": 46.5}, "ground_state": {"method": "r²SCAN", "program": "dft", "energy_above_hull_meV_per_atom": 0, "magnetic_order": "none"}, "notes_on_the_results": {"notes": ["The plasma frequency is 3.38 eV along c, 2.79 along a and 1.92 along b, with a root mean square of 2.76. On their own k-mesh, these sums have 0.38 states per eV and atom at the Fermi level.", "The resistivity times λ is 15.1 × 10⁻¹⁶ Ω m² along c, 22.3 along a and 46.5 along b, with a harmonic mean of 22.6."]}, "run_times": {"this_property": ["r²SCAN single point with band energies, 8 runs (16 atoms, 180 k-points): from 12 s (bands at 64 k-points) to 40 s (bands at 320 k-points) on 16 vCPUs, summing to 3.6 min.", "BoltzTraP2, band interpolation and Boltzmann transport, 4 runs (16 atoms, 8 bands): from 2 s (64 irreducible k-points) to 8 s (1,045 irreducible k-points) on 4 vCPUs (AMD EPYC), summing to 17 s.", "Together these used 58 vCPU-minutes."]}}